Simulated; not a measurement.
{"property": "adsorption energy", "adsorbate": "MoO2Cl2", "adsorbate_name": "dichlorodioxomolybdenum", "adsorbate_formula": "Cl2MoO2", "surface": "bare monoclinic HfO₂(-111)", "series": ["Adsorption of compounds of Mo on bare monoclinic HfO₂(-111), changing the ligands", "Adsorption of MoO2Cl2 on bare oxides, changing the oxide", "Adsorption of MoO2Cl2 on bare HfO₂, changing its form and face", "Adsorption of MoO2Cl2 on monoclinic HfO₂(-111), changing how the surface is ended"], "definition": "The energy of the slab with one adsorbate, less those of the relaxed clean slab and the free adsorbate, so that a negative one means binding. It has no zero-point, thermal or spin–orbit term.", "method": "Plane-wave PAW DFT, with a dipole correction and Gaussian smearing of 0.01 eV, extrapolated to none. r²SCAN+rVV10 relaxed the slabs at a cutoff of 570 eV with the Γ point. rev-vdW-DF2, RPBE-D3, HSE06-D3 and ωB97M-V are self-consistent single points on those structures, at 510 eV (570 for ωB97M-V). D3 is the dftd3 library's, with zero damping for RPBE and Becke–Johnson damping for HSE06. The free adsorbate is in a box, at Γ. The DFT code's cutoffs are the middle of a smooth edge, and its single points have its search for lower electronic states. The slab's runs have no spin, and that with the adsorbate was tested for a magnetic state.", "slab": "The slab was cut from the bulk crystal, with 3 trilayers, of which the lowest is held. Its back is bare and relaxed. Its cell has 72 O and 36 Hf, and one adsorbate on one side, which is 0.76 per nm².", "search": "The learned potential PET-MAD with D3 and another learned potential proposed poses from 208 starts and 48 further moves. DFT took a few steps in 10 trials, and went on to relax 5. The search was for the whole molecule, and didn't look for its reactions, whose products may lie much lower. Starts were put in contact, so a barrier may lie between the gas and a structure here.", "known_errors": "Against 25 measured energies of small molecules on bare MgO, TiO₂ and ZnO, r²SCAN+rVV10 passed our check. It missed them by 0.12 eV on average (20% of their mean), always binding too strongly, and changes between like cases by 0.08 eV (23%). The other methods' errors in the energies were 9% in rev-vdW-DF2, 17% in RPBE-D3, 24% in HSE06-D3 and 19% in ωB97M-V. None of those adsorbates had Cl or Mo, so this case counts as unchecked. In 76 adsorptions of molecules on silicon and, less often, its oxide and nitride, mostly weak ones, the mean differences from our values corrected to CCSD(T) were 8% (0.05 eV) for r²SCAN+rVV10, 10% for rev-vdW-DF2, 12% for ωB97M-V, 15% for RPBE-D3 and 17% for HSE06-D3. In 70 random cases, two searches that were at least as thorough as this one differed by over 0.05 eV in five (by up to 1.2 eV, or about 50%), and in a sixth only one of them found a minimum with the molecule whole. So a lower structure is missed in a few per cent or more. In 25 cases, 1.3 to 2 times the area moved the energy by 0.02 eV on average (1%), and 0.19 at most. In 27 cases on nine crystalline faces, a slab half as thick again moved it by 0.01 eV on average (1%) and 0.08 at most, but on rutile TiO₂(110) the thickness moved it by up to 0.3 eV (12%).", "adsorption_energy_eV": {"r²SCAN+rVV10": -3.07, "rev-vdW-DF2": -2.51, "RPBE-D3": -2.04, "HSE06-D3": -3.12, "ωB97M-V": -3.1}, "agreement": "The 5 functionals agree on the sign. They span 1.08 eV, or 35% of r²SCAN+rVV10's value.", "log10_of_the_desorption_rate_per_s": {"about": "Only an estimate, which takes the binding energy for the barrier. Its prefactor of 1e16 per second is assumed, and could be off by two or three powers of ten. Each 0.1 eV of error in the energy is about another, and r²SCAN+rVV10 mostly binds too strongly, so the true rate is probably higher, and may lie outside the range. A reaction may come first.", "150 °C": {"r²SCAN+rVV10": -21, "range_over_the_functionals": [-21, -8]}, "300 °C": {"r²SCAN+rVV10": -11, "range_over_the_functionals": [-11, -2]}}, "in_r²SCAN+rVV10": {"geometry": {"about": "A bond here is a distance within 0.4 Å of the sum of two covalent radii, or 0.3 Å with H.", "binding": "Its Mo is bonded to 2 O of the surface; 1 of its O is bonded to 1 Hf of the surface; 2 of its Cl are each bonded to 1 Hf of the surface.", "bonds_to_the_surface": {"adsorbate Mo (which had bonds to 2 Cl and 2 O) to surface O (which had bonds to 2 Hf)": {"ang": [1.86], "bond_index_ICOBI": [0.97]}, "adsorbate O (which had bonds to 1 Mo) to surface Hf (which had bonds to 6 O)": {"ang": [2.13], "bond_index_ICOBI": [0.5]}, "adsorbate Cl (which had bonds to 1 Mo) to surface Hf (which had bonds to 6 O)": {"ang": [2.58, 2.76], "bond_index_ICOBI": [0.5, 0.35]}, "adsorbate Mo (which had bonds to 2 Cl and 2 O) to surface O (which had bonds to 3 Hf)": {"ang": [2.41], "bond_index_ICOBI": [0.16]}}, "height_of_its_lowest_O_over_the_outermost_O_ang": 0.69, "its_most_changed_bonds_free_and_adsorbed_ang": {"Mo–Cl": [[2.249, 2.528], [2.249, 2.486]], "Mo–O": [[1.675, 1.769], [1.675, 1.671]]}, "largest_move_in_the_slab_but_for_H_ang": {"O": 0.39}, "shortest_distance_to_its_periodic_images_ang": 8.28}, "parts_of_the_energy_eV": {"straining_the_slab": 2.79, "straining_the_adsorbate": 3.01, "joining_the_two_in_those_shapes": -8.87}, "rVV10's_term_within_the_whole_eV": -0.6, "bader_charges_e": {"net_on_the_adsorbate's_atoms": -0.32, "at_its_closest_bonds_before_and_after": {"surface O (which had bonds to 2 Hf)": [-1.25, -1.16], "adsorbate O (which had bonds to 1 Mo)": [-0.75, -1.0], "adsorbate Cl (which had bonds to 1 Mo)": [-0.48, -0.61], "surface Hf (which had bonds to 6 O)": [2.69, 2.71]}}, "dipole_of_the_free_adsorbate_debye": 1.22, "shift_of_the_vacuum_level_on_adsorption_eV": 0.7, "vibrations": {"about": "Harmonic and unscaled. The slab is fixed but for atoms bonded to the adsorbate (unless 6.5 or more times as heavy as their partner), so some modes are partly the slab's. The zero-point change is with all of it fixed. The adsorbed list has only modes with over 12% of their kinetic energy on the adsorbate, so it may lack the Mo–O stretching against the surface, in which mostly the slab's lighter atom moves. Modes against the surface are rough, and those under 100 cm⁻¹ aren't listed.", "free_per_cm": [1036, 1007, 458, 440, 344, 240, 207, 177, 117], "adsorbed_per_cm": [1026, 844, 702, 456, 370, 358, 350, 297, 276, 264, 242, 220, 208, 203, 193, 167, 161, 160, 136, 129, 103], "change_of_zero_point_energy_on_adsorption_eV": 0.05}, "other_relaxed_structures": [{"binding": "Its Mo is bonded to 1 O of the surface; 1 of its O is bonded to 1 Hf of the surface; 2 of its Cl are each bonded to 1 Hf of the surface.", "closest_bonds": ["adsorbate Mo (which had bonds to 2 Cl and 2 O) to surface O (which had bonds to 2 Hf), 1.88 Å", "adsorbate O (which had bonds to 1 Mo) to surface Hf (which had bonds to 6 O), 2.29 Å"], "energy_from_the_same_zero_eV": -3.0}, {"binding": "Its Mo is bonded to 1 O of the surface; 1 of its Cl is bonded to 1 Hf of the surface; 2 of its O are each bonded to 1 Hf of the surface. Within the slab 1 Hf–O bond opened.", "closest_bonds": ["adsorbate Mo (which had bonds to 2 Cl and 2 O) to surface O (which had bonds to 2 Hf), 1.80 Å", "adsorbate Cl (which had bonds to 1 Mo) to surface Hf (which had bonds to 6 O), 2.54 Å"], "energy_from_the_same_zero_eV": -2.8}, {"binding": "It is split into ClMoO2 (bonded to the surface's Hf and O) and Cl (bonded to the surface's Hf). Within the adsorbate 1 Mo–Cl bond opened.", "energy_from_the_same_zero_eV": -2.94}], "structure": {"about": "In Å, from the slab's nearest atom, with z along the outward normal.", "cell_ang": [[11.87, 0.0, 0.0], [-4.945, 11.033, 0.0], [0.0, 0.0, 30.0]], "adsorbate": ["Mo 0.02 1.51 1.09", "O 0.43 1.04 2.64", "O 1.43 2.43 0.56", "Cl -1.09 3.71 1.41", "Cl -2.37 0.76 1.43"], "nearest_atoms_of_the_slab": ["O 0.00 0.00 0.00", "Hf 1.45 2.85 -1.53", "O -0.58 2.22 -1.13", "O 3.48 2.43 -0.95", "Hf -2.00 0.65 -1.13", "Hf -1.75 4.10 -1.24", "O -3.00 2.53 -0.81", "O -2.99 -1.26 -0.79", "O 1.81 0.85 -2.11", "O 0.27 4.61 -1.40", "O -2.34 6.19 -0.71", "O 2.62 4.43 -2.31", "Hf 3.89 0.41 -1.36"]}}, "orbital_levels_from_the_vacuum_eV": {"about": "A thin slab's edges differ from a thick crystal's, and may be those of either face. An empty level within 1.2 eV of the vacuum is left out.", "r²SCAN+rVV10": {"clean_slab_over_the_whole_zone": {"highest_filled": -6.84, "lowest_empty": -2.36}, "free_adsorbate": {"highest_filled": -8.68, "lowest_empty": -4.51}, "clean_slab_on_the_mesh": {"highest_filled": -6.86, "lowest_empty": -2.3}, "with_the_adsorbate_on_the_mesh": {"highest_filled": -7.56, "lowest_empty": -4.77, "shares_of_those_on_the_adsorbate": [0.0, 0.83]}}, "HSE06": {"clean_slab_over_the_whole_zone": {"highest_filled": -7.52, "lowest_empty": -1.91}, "free_adsorbate": {"highest_filled": -9.54, "lowest_empty": -4.26}, "with_the_adsorbate_on_the_mesh": {"highest_filled": -8.25, "lowest_empty": -4.41, "shares_of_those_on_the_adsorbate": [0.0, 0.84]}}}, "runs_below": "They are those on the slab with its adsorbate, and any that ran out of memory. The references' had like inputs, and are left out with their warnings. The first steps were stopped after six on purpose, which the DFT code can call a failure.", "run_times": ["relaxations with a learned potential, and not DFT (113 atoms): 28 s on one shared H100.", "search for poses with the learned potential PET-MAD-S 1.6.0 and D3 (113 atoms): 1,683 s on 16 vCPUs (AMD EPYC).", "r²SCAN+rVV10 first steps from several poses in the DFT code, 3 runs (113 atoms): 233 to 544 s each on 8 vCPUs (AMD EPYC).", "r²SCAN+rVV10 relaxation, 5 runs (113 atoms): 68 to 187 s each on 8 vCPUs (AMD EPYC).", "r²SCAN+rVV10 forces at displaced structures, for vibrations, in the DFT code (113 atoms): 2,775 s on 8 vCPUs (AMD EPYC).", "r²SCAN+rVV10 single point, 4 runs (113 atoms): 275 to 567 s each on 8 vCPUs (AMD EPYC).", "rev-vdW-DF2 and RPBE single points (113 atoms): 86 s on 8 vCPUs (AMD EPYC).", "HSE06 single point (113 atoms): 17 s on one H200.", "ωB97M-V single point (113 atoms): 32 s on one H200."]}